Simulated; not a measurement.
{"formula": "Cs4Cd2PbSn", "space_group": "Amm2", "property": "Mössbauer parameters", "of": {"nucleus": "119Sn"}, "method": {"name": "r²SCAN", "program": "dft", "known_error": "In our tests its isomer shifts missed 27 measured ones by 0.12 mm/s on average, and its splittings were typically a quarter off, and too large for tin(II)."}, "notes": ["The parameters are for atoms at rest. Velocities are for the γ ray of 23.87 keV. The splitting has the sign of eQVzz, for the excited level's tabulated quadrupole moment Q of −132 mb (Stone, IAEA, INDC(NDS)-0833, 2021).", "The isomer shift is against CaSnO₃ or SnO₂, from the density at the nucleus by a straight line that is fitted to the measured shifts of 27 sites. How well it ranks similar crystals hasn't been tested.", "Spin–orbit coupling is left out, which can move the gradients at and beside Pb and Sn. In our tests it moved some heavy elements' by next to nothing, and Bi's in Bi₂Se₃ by over half.", "Where the asymmetry is near 1, the signs and Vzz's axis say little.", "The remaining notes are on the crystal's structure and ground state.", "Without spin–orbit coupling, the gap in r²SCAN of a compound of Pb, Bi or Po can be far wider than the real one, as it is in PbTe and Bi₂Te₃."], "structure": {"cell": {"a": 7.077, "b": 12.129, "c": 8.837}, "sites": [["Cs", "4d", 0, 0.1669, 0], ["Cs", "4e", 0.5, 0.1686, 0.2993], ["Cd", "4c", 0.2522, 0, 0.6533], ["Pb", "2a", 0, 0, 0.4038], ["Sn", "2b", 0.5, 0, 0.8971]], "relaxed_in": "r²SCAN", "starting_structure": "a calculated one from the Open Quantum Materials Database"}, "values": {"sites": {"Sn": {"isomer_shift_mm_per_s": 2.09, "quadrupole_splitting_mm_per_s": 0.45, "Vzz_1e21_V_per_m2": -4.96, "asymmetry": 0.82, "Vzz_axis": "along b"}}}, "ground_state": {"method": "r²SCAN", "program": "dft", "energy_above_hull_meV_per_atom": 0, "magnetic_order": "none"}, "notes_on_the_results": {"notes": ["By Löwdin's projections, Sn's valence shell holds 1.61 s and 3.50 p electrons, of which the p orbital along the axis of Vzz holds 1.21 electrons, and the two across it 1.14 each on average. These counts move charge from anions to cations, so they compare only between sites with like neighbours, and to about 0.03 electron. In our tests an imbalance of under 0.2 electron followed the gradient poorly. In a few test crystals an s electron was worth about +3.6 mm/s of shift, and a p electron −0.4."]}, "run_times": {"this_property": ["r²SCAN single point with electric field gradients (8 atoms, 120 k-points): 37 s on 4 vCPUs (Intel Xeon).", "r²SCAN single point (8 atoms, 120 k-points): 50 s on 4 vCPUs (Intel Xeon).", "Together these used 5.8 vCPU-minutes."]}}